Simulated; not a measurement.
{"formula": "TiPd3In2", "space_group": "P4/mmm", "property": "plasma frequency and Fermi velocity", "method": {"name": "r²SCAN", "program": "The DFT code and BoltzTraP2 26.3.1", "known_error": "In our tests on 28 metals, its plasma frequencies missed the measured ones by 13% in the median and were mostly too high, most of all in the magnets Fe and FeSn, at 1.7 and 2.6 times the measured."}, "notes": ["BoltzTraP2 interpolated the bands from 480 irreducible k-points. The sums over the Fermi surface are at 300 K, without spin–orbit coupling. The plasma frequency is Drude's, unscreened. All electrons are taken to have one mean free path λ, which isn't calculated. Correlations that make electrons heavier are left out."], "caution": "The crystal's structure or ground state is in some doubt; see the notes after the results.", "structure": {"cell": {"a": 3.282, "c": 9.412}, "sites": [["Ti", "1a", 0, 0, 0], ["Pd", "1d", 0.5, 0.5, 0.5], ["Pd", "2h", 0.5, 0.5, 0.1476], ["In", "2g", 0, 0, 0.3272]], "relaxed_in": "r²SCAN", "starting_structure": "a calculated one from the Alexandria database"}, "values": {"plasma_frequency_eV": 4.34, "rms_fermi_velocity_1e5_m_per_s": 6.38, "resistivity_times_mean_free_path_1e-16_ohm_m2": 17.3, "lowest_plasma_frequency_eV": 2.35, "highest_plasma_frequency_eV": 5.04, "resistivity_times_mean_free_path_along_best_axis_1e-16_ohm_m2": 12.8, "resistivity_times_mean_free_path_along_worst_axis_1e-16_ohm_m2": 56.0}, "ground_state": {"method": "r²SCAN", "program": "dft", "energy_above_hull_meV_per_atom": 13, "magnetic_order": "none"}, "notes_on_the_results": {"notes": ["The plasma frequency is 5.04 eV in the ab plane and 2.35 along c, with a root mean square of 4.34. On their own k-mesh, these sums have 0.30 states per eV and atom at the Fermi level.", "The resistivity times λ is 12.8 × 10⁻¹⁶ Ω m² in the ab plane and 56.0 along c, with a harmonic mean of 17.3.", "The remaining notes are on the crystal's structure and ground state.", "Another structure of this formula, one from Alexandria in space group Cmmm, lies 9 meV per atom below the crystal."]}, "run_times": {"this_property": ["r²SCAN single point with band energies, 4 runs (6 atoms, 432 k-points): from 9 s (bands at 84 k-points) to 23 s (bands at 320 k-points) on 4 vCPUs (AMD EPYC), summing to 66 s.", "r²SCAN single point with band energies (6 atoms, 432 k-points, bands at 480 k-points): 7 s on 16 vCPUs (AMD EPYC).", "BoltzTraP2, band interpolation and Boltzmann transport, 3 runs (6 atoms, 5 bands): from 7 s (84 irreducible k-points) to 8 s (480 irreducible k-points) on 4 vCPUs (AMD EPYC), summing to 22 s.", "Together these used 7.7 vCPU-minutes."]}}